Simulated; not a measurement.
{"formula": "SrGe2", "space_group": "Pnma", "property": "band gap", "method": {"name": "HSE06, without phonons or spin–orbit coupling, but for the values that name the coupling", "program": "dft"}, "notes": ["HSE06's band edges were sought on its k-mesh, at points where the ground state's bands lie at or near their edges, and where its own levels pointed to a narrower gap. So a place that symmetry doesn't fix is usually taken from those bands, and is only rough.", "Coordinates of k are in the reciprocal axes of the conventional cell.", "The remaining notes are on the crystal's structure and ground state.", "A real form can lie above another if it is made at high pressure or temperature. DFT can also misrank two forms, as r²SCAN puts rutile above anatase, and hcp Co above bcc."], "structure": {"cell": {"a": 8.783, "b": 6.586, "c": 11.247}, "sites": [["Sr", "4c", 0.0139, 0.25, 0.1964], ["Sr", "4c", 0.3489, 0.25, 0.9063], ["Ge", "4c", 0.199, 0.25, 0.4538], ["Ge", "4c", 0.436, 0.25, 0.5892], ["Ge", "8d", 0.1966, 0.0573, 0.6485]], "relaxed_in": "r²SCAN", "starting_structure": "a calculated one from the Materials Project"}, "values": {"band_gap_eV": 0.8, "gap_type": "indirect", "valence_top_at": "near k = (0, 0.33, 0)", "conduction_bottom_at": "zone-boundary point k = (0, 0.5, 0.5)", "least_direct_gap_eV": 1.04, "least_direct_gap_at": "near k = (0, 0.46, 0)", "band_gap_with_spin_orbit_eV": 0.81}, "ground_state": {"method": "r²SCAN", "program": "dft", "energy_above_hull_meV_per_atom": 16, "band_gap_eV": 0.63, "magnetic_order": "none"}, "notes_on_the_results": {"notes": ["The gap with spin–orbit coupling is HSE06's, plus the 0.01 eV that the coupling adds to the gap in r²SCAN on this structure.", "The remaining notes are on the crystal's structure and ground state.", "The crystal lies 16 meV per atom above another structure of this formula, a measured one (COD 7221212) in space group P-3m1."], "on_the_method": {"known_error": "In our tests on 27 semiconductors to which it gave under 1 eV, HSE06 missed the measured gap by 0.2 eV on average."}}, "run_times": {"this_property": ["HSE06 single point with band energies (24 atoms, 24 k-points, bands at 5 k-points): 52 s on 32 vCPUs (AMD EPYC).", "r²SCAN+SOC single point with band energies (24 atoms, 24 k-points, with a search for the band edges over many further k-points): 61 s on 16 vCPUs (AMD EPYC).", "Together these used 44 vCPU-minutes.", "Of these, the runs added for a study of the band edges with spin–orbit coupling (methods run: r²SCAN+SOC) used 16 vCPU-minutes.", "A calculation may also rest on runs that weren't added for it."]}}